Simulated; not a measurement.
{"formula": "Y6Ru2In", "space_group": "Immm", "property": "electric field gradients and quadrupole couplings", "method": {"name": "r²SCAN", "program": "dft", "known_error": "In our tests on 74 crystals, 83 quadrupole couplings of various elements lay typically 10% from the measured ones, and within 25% four times in five, though small ones can be far off."}, "notes": ["The gradients are for atoms at rest. Vzz is the tensor's principal value of largest size. A coupling is the size of eQVzz/h, for the isotope's tabulated quadrupole moment Q (Stone, IAEA, INDC(NDS)-0833, 2021). A site's number counts its element's sites in the structure's order.", "Spin–orbit coupling is left out, which can move the gradients at and beside In. In our tests it moved some heavy elements' by next to nothing, and Bi's in Bi₂Se₃ by over half."], "values": {"sites": {"Y1": {"Vzz_1e21_V_per_m2": 6.1, "asymmetry": 0.26}, "Y2": {"Vzz_1e21_V_per_m2": -1.92, "asymmetry": 0.05}, "Y3": {"Vzz_1e21_V_per_m2": -7.43, "asymmetry": 0.12}, "Ru1": {"Vzz_1e21_V_per_m2": 10.0, "asymmetry": 0.35, "isotope": "101Ru", "quadrupole_coupling_size_MHz": 112, "highest_NQR_line_MHz": 32.7}, "Ru2": {"Vzz_1e21_V_per_m2": -3.63, "asymmetry": 0.28, "isotope": "101Ru", "quadrupole_coupling_size_MHz": 40.3, "highest_NQR_line_MHz": 11.9}, "In1": {"Vzz_1e21_V_per_m2": -4.5, "asymmetry": 0.01, "Vzz_axis": "along c", "isotope": "115In", "quadrupole_coupling_size_MHz": 84.0, "highest_NQR_line_MHz": 14.0}, "In2": {"Vzz_1e21_V_per_m2": 3.51, "asymmetry": 0.34, "Vzz_axis": "along c", "isotope": "115In", "quadrupole_coupling_size_MHz": 65.6, "highest_NQR_line_MHz": 10.8}}}, "structure": {"cell": {"a": 9.413, "b": 9.631, "c": 10.406}, "sites": [["Y", "8l", 0, 0.2964, 0.2395], ["Y", "8m", 0.185, 0, 0.1717], ["Y", "8n", 0.2855, 0.3168, 0], ["Ru", "4g", 0, 0.1743, 0], ["Ru", "4i", 0, 0, 0.3768], ["In", "2b", 0, 0.5, 0.5], ["In", "2d", 0.5, 0, 0.5]], "relaxed_in": "r²SCAN", "starting_structure": "a calculated one from the Alexandria database"}, "ground_state": {"method": "r²SCAN", "program": "dft", "energy_above_hull_meV_per_atom": 4, "magnetic_order": "none"}, "notes_on_the_results": {"notes": ["By Löwdin's projections, In1's p orbital along the axis of Vzz holds 1.00 electrons, and the two across it 0.94 each on average; In2's p orbital along the axis of Vzz holds 0.91 electrons, and the two across it 0.90 each on average. These counts move charge from anions to cations, so they compare only between sites with like neighbours, and to about 0.03 electron. In our tests an imbalance of under 0.2 electron followed the gradient poorly.", "At Y1, Y2, Y3, Ru1 and Ru2, a coarser mesh of k-points may change the gradient by up to a quarter, or by 0.04 × 10²¹ V/m² where it is small."]}, "run_times": {"this_property": ["r²SCAN single point with electric field gradients, 2 runs (18 atoms): 15 s (192 k-points) and 22 s (384 k-points) on 16 vCPUs (AMD EPYC).", "r²SCAN single point (18 atoms, 192 k-points): 26 s on 16 vCPUs (AMD EPYC).", "Together these used 17 vCPU-minutes."]}}